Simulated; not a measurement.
{"material": "amorphous As₁₃Te₅₆S₃₁", "nominal_atomic_percent": {"As": 13.0, "S": 31.0, "Te": 56.0}, "how_its_cells_were_made": "A learned potential (a NEP) cooled 6 melts of about 100 atoms (starting temperature 1200 K) at 0.7 K/ps, under 0.3 GPa, and another, PET-MAD, annealed them. VASP, in r²SCAN+rVV10 without spin, then relaxed each glass's atoms and volume at 0 K. The melts were cooled under a load, which was chosen to bring six trial glasses near their measured densities. So fast a quench leaves more disorder than a real glass has, and the composition may really crystallise or unmix.", "cells": 6, "density": {"method": "The volume that VASP's r²SCAN+rVV10 gave after the learned potential's quench.", "known_error": "It was about 4% under the measured density in 32 chalcogenide glasses and films.", "g_per_cm3": 4.75}, "thermal_conductivity": {"method": "Calculated by the harmonic theory of Allen and Feldman, in r²SCAN+rVV10 without spin, by our plane-wave PAW DFT code. That relaxed each cell's atoms again at its volume, to 0.003 eV/Å, and found its force constants by perturbation theory, at 300 eV and Γ. They were interpolated to 4×4×4 wavevectors, with the long-ranged forces of the Born charges. Those forces are left out in cells 2, 3, 4, 5 and 6, where the filled and empty levels at that k-point, which may be a defect's, lie within 0.5 eV, and the levels there are smeared by 0.05 eV. A mode's diffusivity sums its couplings to the others by the heat flux, and we gave that sum's delta function a Gaussian's standard deviation of 0.33 to 0.37 meV, which is four spacings of the lower half of the modes. The modes have Bose–Einstein statistics, and the structure is frozen at every temperature. Anharmonicity, the long free paths of sound waves, any electrons' heat and a film's interfaces are left out.", "known_error": "It usually reads low, and it failed its check on changes. For about 35 chalcogenide glasses and films at room temperature, it gave a median of about 0.75 of the measured value, and 0.6 to 1.15 for eight in ten. Most bulk selenides read about 0.7, as did Ge₂Sb₂Te₅, the best-measured film, while one laboratory's films and two Te-rich glasses mostly read high. It followed the changes among bulk Ge–Ga–Se glasses, but among like tellurides it did worse than assuming none. Other temperatures are unchecked, and many such glasses soften or crystallise below 600 K.", "numerical_tests": "In tests on about ten chalcogenide cells, another k-point moved the value at 300 K by up to 4%, and the recommended 500 eV by about 1% at most. Leaving out the Born charges' forces lowered it by 2 to 6%. VASP's force constants, with our own sum, gave 7% more in one cell. Twice the atoms moved GeSe₂'s by −1 ± 3%.", "cautions": ["Some of these results are doubtful; see the notes after them."], "at_300_k_w_per_m_k": 0.14, "its_standard_error_over_the_cells": 0.003, "by_cell_at_300_k_w_per_m_k": {"1": 0.15, "2": 0.137, "3": 0.131, "4": 0.138, "5": 0.141, "6": 0.143}, "thermal_diffusivity_at_300_k_mm2_per_s": 0.113, "by_temperature_w_per_m_k": {"100 K": 0.13, "150 K": 0.136, "200 K": 0.138, "250 K": 0.139, "300 K": 0.14, "400 K": 0.141, "500 K": 0.141, "600 K": 0.141}, "notes_on_the_results": {"cautions": ["In cells 2 and 3, some interpolated modes away from Γ are imaginary, and are left out."]}}, "minimum_thermal_conductivity": {"method": "Cahill and Pohl's formula, for comparison, with the speeds of sound from Voigt's averages of VASP's r²SCAN+rVV10 elastic constants. For those a learned potential proposed how the ions follow a strain.", "known_error": "It reads high. For about 35 chalcogenides, the value at 300 K was a median 1.3 times the measured one, and 1.1 to 2.1 for eight in ten. Such cells' Young's moduli average about 14% under the measured ones, so the speeds are probably a little low.", "longitudinal_and_transverse_speeds_km_per_s": [2.2, 1.16], "at_300_k_w_per_m_k": 0.25, "at_high_temperature_w_per_m_k": 0.25}, "thermodynamics": {"method": "Our harmonic sums over the same r²SCAN+rVV10 modes of our DFT code, at constant volume.", "known_error": "They weren't checked against measurements. They leave out anharmonicity, expansion, the glass transition and the configurational entropy.", "heat_capacity_j_per_g_k": {"100 K": 0.199, "150 K": 0.23, "200 K": 0.246, "250 K": 0.255, "300 K": 0.26, "400 K": 0.266, "500 K": 0.268, "600 K": 0.27}, "vibrational_entropy_at_300_k_j_per_k_and_mole_of_atoms": 44.1, "zero_point_energy_mev_per_atom": 25.2}, "vibrations": {"method": "Our sums over the same harmonic r²SCAN+rVV10 modes and Allen–Feldman diffusivities of our DFT code, with the cells pooled. A participation ratio is 1 where all atoms share a mode's energy equally.", "known_error": "They weren't checked against measurements. In four cells of various glasses, VASP's wavenumbers agreed within about 5 cm⁻¹ (root mean square). So small a cell describes the lowest band poorly, and overstates a localised mode's participation ratio.", "columns": ["per cent of the modes", "their mean diffusivity in mm²/s", "per cent of the conductivity at 300 K", "their mean participation ratio at Γ", "per cent of the infrared intensity at Γ, by the Born charges of cell 1"], "by_wavenumber_per_cm": {"0 to 50": [20.8, 0.276, 53.1, 0.41, 7.1], "50 to 100": [28.0, 0.131, 33.7, 0.37, 16.4], "100 to 150": [17.6, 0.052, 8.4, 0.22, 18.3], "150 to 200": [14.0, 0.025, 3.2, 0.13, 12.3], "200 to 250": [2.1, 0.012, 0.2, 0.03, 7.8], "250 to 300": [4.9, 0.011, 0.4, 0.05, 13.5], "300 to 350": [7.7, 0.013, 0.7, 0.08, 17.1], "350 to 400": [4.1, 0.006, 0.2, 0.05, 7.2], "400 to 450": [0.2, 0.003, 0.0, 0.02, 0.0], "450 to 500": [0.2, 0.0, 0.0, 0.02, 0.3], "500 to 550": [0.3, 0.0, 0.0, 0.02, 0.2]}}, "run_times": ["r²SCAN+rVV10 relaxation, perturbation theory with a field and Allen–Feldman sums in our DFT code (96 atoms): 893 s on 16 vCPUs (AMD EPYC).", "r²SCAN+rVV10 relaxation, perturbation theory and Allen–Feldman sums in our DFT code, 5 runs (96 to 104 atoms): 835 to 2,694 s each on 16 vCPUs (AMD EPYC)."]}